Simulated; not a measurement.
{"formula": "La2Zn4Al3Ge", "space_group": "P-4m2", "property": "optical response and colour of a metal", "method": {"name": "r²SCAN", "program": "dft", "known_error": "In our tests on 21 metals, its reflectance near 633 nm missed the measured one by 4 percentage points in the median, but by 19 to 28 in copper, TiN and AuAl₂, and in an earlier test by 38 in VN."}, "notes": ["The spectrum is that of independent particles, without local fields or spin–orbit coupling. The free electrons' damping isn't calculated, but taken as 0.1 eV. The transitions between bands are smeared by 0.1 eV, and their lifetimes, which would smooth peaks and dips, are left out.", "A reflectance is a flat surface's at normal incidence, and the colour is that of its mirror reflection in daylight. They and ε are means over polarisations. The film is free-standing and has that mean ε, and the sunlight is AM1.5G. The sphere is far smaller than the wavelength, and a value for a range is a mean over photon energy.", "r²SCAN misplaces the f levels of La, so the transitions from or to them are unreliable.", "The lowest plasmon is taken as the first energy at which ε₁ rises through zero with an ε₂ under 2, or under 5 if that zero is sharp. The strongest peak of energy loss can lie far higher. Over 8 eV ε₁ often grazes zero, so the plasmon can be many eV wide, and another zero could have counted. Its energy hasn't been tested against measurement."], "values": {"unscreened_plasma_energy_of_free_electrons_eV": 3.69, "least_unscreened_plasma_energy_over_polarisations_eV": 2.71, "polarisation_of_plasmon_and_onset": "across c", "lowest_plasmon_eV": 13.32, "interband_onset_eV": null, "reflectance_percent": {"450 nm": 59, "550 nm": 60, "633 nm": 61, "650 nm": 60}, "permittivity_at_633_nm": {"ε1": -3.1, "ε2": 29}, "interband_ε2": {"0.5 eV": 99, "0.75 eV": 52, "1 eV": 31, "1.25 eV": 29, "1.5 eV": 28, "2 eV": 28, "3 eV": 17, "5 eV": 7.5}, "plasmonic_quality_−ε1/ε2_at_633_nm": 0.1, "colour_CIELAB": {"L*": 82, "a*": 1, "b*": 1, "C*": 2}, "sunlight_absorbed_by_an_opaque_piece_percent": 38, "daylight_through_a_10_nm_film_percent": 18, "width_of_hyperbolic_range_eV": 0.0, "absorption_of_a_small_sphere_in_water_um2_per_um3": {"400 to 700 nm": 12, "700 to 1350 nm": 4.8}, "mean_interband_ε2_from_800_to_2500_nm": 42}, "structure": {"cell": {"a": 4.336, "c": 10.579}, "sites": [["La", "2g", 0, 0.5, 0.2483], ["Zn", "1a", 0, 0, 0], ["Zn", "1b", 0.5, 0.5, 0], ["Zn", "2g", 0, 0.5, 0.6357], ["Al", "1c", 0.5, 0.5, 0.5], ["Al", "2g", 0, 0.5, 0.8716], ["Ge", "1d", 0, 0, 0.5]], "relaxed_in": "r²SCAN", "starting_structure": "a calculated one from the Alexandria database"}, "ground_state": {"method": "r²SCAN", "program": "dft", "energy_above_hull_meV_per_atom": 61, "magnetic_order": "none"}, "notes_on_the_results": {"notes": ["The free electrons' plasma energy is 3.69 eV (4.1 across c and 2.7 along c). The plasmon is given for light polarised across c, where the crystal conducts best. That polarisation's ε₁ first rises through zero at 1.30 eV, but with an ε₂ of 28 that is too damped to count as a plasmon. The lowest zero that is sharp, or has little loss, is the plasmon at 13.32 eV.", "For light polarised across c, the ε₂ of the transitions between bands is already over 1 at 0.3 eV, the lowest energy that is looked at, so no onset is given. A clear window, in which it stays under 1 just above the plasmon, is looked for only where the plasmon lies under 5 eV.", "At 633 nm, depending on the polarisation, it reflects 64% across c and 56% along c, a contrast of 8 points.", "The absorption of a small sphere of it in water has no strong, clear peak between 0.5 and 5 eV, but rises to 67 μm² per μm³ by 5 eV. The sphere's plasmon needs ε₁ near −3.5 and a small ε₂.", "From 1.30 eV to 1.74 eV, ε₁ is negative for one polarisation and positive for another, and that is the widest of several such stretches. But to count as hyperbolic it has to be larger in size than ε₂ in both, and no such range is 0.05 eV wide. Within that stretch it comes nearest at 1.52 eV, where ε is 2.8 + 29i across c and −1.2 + 27i along c."]}, "run_times": {"this_property": ["r²SCAN single point with independent-particle optics (10 atoms, 294 k-points, 147-point k-mesh for the optics, 129 bands, k·p interpolation between the k-points): 75 s on 4 vCPUs (AMD EPYC)."]}}